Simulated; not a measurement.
{"formula": "TiVMo4", "space_group": "C2/m", "property": "electric field gradients and quadrupole couplings", "method": {"name": "r²SCAN", "program": "dft", "known_error": "In our tests on 74 crystals, 83 quadrupole couplings of various elements lay typically 10% from the measured ones, and within 25% four times in five, though small ones can be far off."}, "notes": ["The gradients are for atoms at rest. Vzz is the tensor's principal value of largest size. A coupling is the size of eQVzz/h, for the isotope's tabulated quadrupole moment Q (Stone, IAEA, INDC(NDS)-0833, 2021). A site's number counts its element's sites in the structure's order."], "caution": "Some of these results are doubtful; see the notes after them.", "structure": {"cell": {"a": 9.888, "b": 3.116, "c": 6.233, "beta": 108.43}, "sites": [["Ti", "2a", 0, 0, 0], ["V", "2c", 0, 0, 0.5], ["Mo", "4i", 0.331, 0, 0.1693], ["Mo", "4i", 0.3309, 0, 0.6619]], "relaxed_in": "r²SCAN", "starting_structure": "a calculated one from the Alexandria database"}, "values": {"sites": {"Ti": {"Vzz_1e21_V_per_m2": 0.45, "asymmetry": 0.16, "isotope": "49Ti", "quadrupole_coupling_size_MHz": 2.7, "highest_NQR_line_MHz": 0.576}, "V": {"Vzz_1e21_V_per_m2": -0.46, "asymmetry": 0.61, "Vzz_axis": "at 51° to its shortest bond (to Mo)", "isotope": "51V", "quadrupole_coupling_size_MHz": 0.581, "highest_NQR_line_MHz": 0.12}, "Mo1": {"Vzz_1e21_V_per_m2": -1.45, "asymmetry": 0.93, "isotope": "95Mo", "quadrupole_coupling_size_MHz": 0.771, "highest_NQR_line_MHz": 0.206}, "Mo2": {"Vzz_1e21_V_per_m2": -1.39, "asymmetry": 0.68, "isotope": "95Mo", "quadrupole_coupling_size_MHz": 0.74, "highest_NQR_line_MHz": 0.206}}}, "ground_state": {"method": "r²SCAN", "program": "dft", "energy_above_hull_meV_per_atom": 13, "magnetic_order": "none"}, "notes_on_the_results": {"notes": ["At V, a coarser mesh of k-points changes the gradient by 9%.", "By Löwdin's projections, V's d orbitals hold 3.86 electrons, and dxy + dx²−y² − (dxz + dyz)/2 − dz² is 0.00, with z along the axis of Vzz. These counts move charge from anions to cations, so they compare only between sites with like neighbours, and to about 0.03 electron. A positive imbalance makes Vzz more positive, but uneven p orbitals, which aren't counted, often outweigh it.", "At Ti, Mo1 and Mo2, a coarser mesh of k-points may change the gradient by up to a quarter, or by 0.04 × 10²¹ V/m² where it is small.", "Where the asymmetry is near 1, Vzz's sign and axis say little."]}, "run_times": {"this_property": ["r²SCAN single point with electric field gradients, 2 runs (6 atoms): 17 s (2,100 k-points) and 28 s (4,500 k-points) on 16 vCPUs (AMD EPYC).", "r²SCAN single point (6 atoms, 972 k-points): 31 s on 4 vCPUs (AMD EPYC).", "Together these used 14 vCPU-minutes."]}}